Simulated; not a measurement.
{"formula": "Fe2Ti3P6O24Te", "space_group": "P1", "property": "effective masses", "method": {"name": "r²SCAN+U without spin–orbit coupling or phonons, as the bare bands' conductivity masses, averaged over each edge's carriers at 300 K", "program": "The DFT code and BoltzTraP2 26.3.1"}, "notes": ["A carrier's mass is the harmonic mean over directions.", "The distance to the next band is the least at one k-point, among the states within 0.1 eV of the edge.", "A density-of-states mass is that of one band with both spins which would hold as many carriers.", "The moments are held in their order, which a real crystal may have lost at 300 K. Another order, even of nearly the same energy, can halve or double a heavy mass.", "Values are capped at 50 mₑ. A heavier mass is only rough, and the interpolation's noise can make it far too light.", "These masses can depend strongly on the U, and with the same U two codes differed by a quarter in one of our tests. Real carriers in such a crystal may hop as small polarons, which are left out.", "Coordinates of k are in the reciprocal axes of the conventional cell.", "The remaining notes are on the crystal's structure and ground state.", "In our tests on oxides, the gap in r²SCAN with a U missed measured ones by 0.5 eV on average, and was about as often too wide as too narrow.", "r²SCAN+U can choose the wrong magnetic order, or give one to a crystal that really has none.", "With a U, an order of the d orbitals can distort a crystal far more than it really does."], "caution": "Some of these results are doubtful; see the notes after them.", "structure": {"cell": {"a": 8.452, "b": 8.508, "c": 8.532, "alpha": 61.63, "beta": 61.89, "gamma": 61.89}, "sites": [["Fe", "1a", 0, 0, 0], ["Fe", "1a", 0.4969, 0.504, 0.4969], ["Ti", "1a", 0.1396, 0.1406, 0.1373], ["Ti", "1a", 0.3479, 0.3474, 0.352], ["Ti", "1a", 0.6446, 0.6477, 0.6439], ["P", "1a", 0.0628, 0.447, 0.7421], ["P", "1a", 0.2418, 0.9478, 0.5429], ["P", "1a", 0.4429, 0.7433, 0.0639], ["P", "1a", 0.5413, 0.2457, 0.9499], ["P", "1a", 0.7423, 0.0595, 0.4414], ["P", "1a", 0.944, 0.5374, 0.249], ["O", "1a", 0.0564, 0.2587, 0.9021], ["O", "1a", 0.0647, 0.589, 0.8041], ["O", "1a", 0.0762, 0.9395, 0.7392], ["O", "1a", 0.1083, 0.4882, 0.3125], ["O", "1a", 0.1797, 0.9816, 0.3877], ["O", "1a", 0.2512, 0.9019, 0.0561], ["O", "1a", 0.257, 0.414, 0.5858], ["O", "1a", 0.2996, 0.113, 0.5018], ["O", "1a", 0.389, 0.1823, 0.9754], ["O", "1a", 0.3995, 0.7586, 0.5717], ["O", "1a", 0.4051, 0.5824, 0.2523], ["O", "1a", 0.4888, 0.3024, 0.1189], ["O", "1a", 0.5258, 0.6789, 0.8962], ["O", "1a", 0.5696, 0.4063, 0.7636], ["O", "1a", 0.5763, 0.8057, 0.0788], ["O", "1a", 0.5832, 0.2515, 0.4123], ["O", "1a", 0.6732, 0.8975, 0.5033], ["O", "1a", 0.7383, 0.0819, 0.9451], ["O", "1a", 0.7527, 0.5642, 0.4057], ["O", "1a", 0.8055, 0.0513, 0.5868], ["O", "1a", 0.9001, 0.5208, 0.6709], ["O", "1a", 0.9012, 0.0623, 0.2516], ["O", "1a", 0.9415, 0.7334, 0.0847], ["O", "1a", 0.9756, 0.3871, 0.1818], ["Te", "1a", 0.8466, 0.8423, 0.8527]], "relaxed_in": "r²SCAN+U (U = 2.5 eV on Fe and 1.4 eV on Ti)", "starting_structure": "a calculated one from the Materials Project"}, "values": {"electron_mass_mₑ": "over 50", "electron_masses_by_direction_mₑ": {"at 9° from [111]": "over 50", "at 3° from [01−1]": "over 50", "at 12° from the normal to the bc plane": "over 50"}, "electron_density_of_states_mass_mₑ": 12, "effective_density_of_conduction_states_at_300_K_per_cm3": 1.1e+21, "conduction_bottom_at": "zone-boundary point k = (0.5, 0.5, 0.5)", "distance_to_the_next_conduction_band_of_its_spin_eV": 0.13, "distance_to_the_conduction_bottom_of_the_other_spin_eV": 0.16, "hole_mass_mₑ": "over 50", "hole_masses_by_direction_mₑ": {"at 14° from a": "over 50", "at 18° from [1−1−1]": "over 50", "at 13° from [01−1]": "over 50"}, "hole_density_of_states_mass_mₑ": 16, "effective_density_of_valence_states_at_300_K_per_cm3": 1.5e+21, "valence_top_at": "near k = (0.01, 0.25, 0.31)", "distance_to_the_next_valence_band_of_its_spin_eV": 0.15, "distance_to_the_valence_top_of_the_other_spin_eV": 1.97}, "ground_state": {"method": "r²SCAN+U", "program": "dft", "energy_above_hull_meV_per_atom": 89, "magnetic_order": "ferrimagnetic", "kind_of_order_is_decided_in_this_method": false}, "notes_on_the_results": {"notes": ["Electrons, whose edge lies at the zone-boundary point k = (0.5, 0.5, 0.5): 62 mₑ at 9° from [111], 200 at 3° from [01−1] and 280 at 12° from the normal to the bc plane, with a harmonic mean of 120. Their density-of-states mass, that of one band with both spins which would hold as many carriers as all their valleys do, is 12.3 mₑ. At the edge's own wavevector, the next band of its spin lies 0.18 eV higher. Among the states within 0.1 eV of the edge, that vertical distance falls to about 0.13 eV. The other spin's edge lies about 0.16 eV higher.", "Holes, whose edge lies at a point near k = (0.01, 0.25, 0.31): 150 mₑ at 14° from a, 260 at 18° from [1−1−1] and 780 at 13° from [01−1], with a harmonic mean of 250. Their density-of-states mass, that of one band with both spins which would hold as many carriers as all their valleys do, is 15.5 mₑ. At the edge's own wavevector, the next band of its spin lies 0.19 eV lower. Among the states within 0.1 eV of the edge, that vertical distance falls to about 0.15 eV. The other spin's edge lies about 1.97 eV lower.", "The gap of these bands, 0.76 eV, is well under HSE06's, 1.66, but HSE06 can overstate the gaps of such compounds, so either may be the nearer.", "The remaining notes are on the crystal's structure and ground state.", "The crystal's relaxation moved far from the starting structure.", "The crystal's relaxation began in space group R3 with 36 atoms in the primitive cell, and didn't keep that symmetry.", "The magnetic order is undecided, since the lowest states are too close to rank with confidence."], "on_the_method": {"known_error": "We have no test on magnets or on bands as narrow as its electrons' and holes', whose masses depend strongly on the functional and the U, and whose real carriers often hop as small polarons."}}, "run_times": {"this_property": ["r²SCAN+U single point with band energies, 5 runs (36 atoms, 144 k-points, spin-polarised): from 2.2 min (bands at 1 k-point) to 7.8 min (bands at 320 k-points) on 16 vCPUs (AMD EPYC), summing to 24 min.", "BoltzTraP2, band interpolation and Boltzmann transport (36 atoms, 8 bands, 63 irreducible k-points): 4 s on 4 vCPUs (AMD EPYC).", "Together these used 6.3 vCPU-hours."]}}